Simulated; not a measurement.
{"formula": "Rb2ThI4Cl2", "space_group": "C2/m", "property": "relaxed structure and formation energy", "method": {"name": "r²SCAN+rVV10", "program": "our DFT code"}, "notes": ["A learned potential took the relaxation's first steps, and DFT finished it. No distortion of lower symmetry was looked for, except any that an order of spins or orbitals brings, so the crystal may be unstable against one.", "The values with spin–orbit coupling rest on a further run, with no atom moved. All the others leave it out. In our tests on ThN and ThTe, the coupling raised the formation energy by 0.01 eV per atom in our DFT code, but by 0.06 and 0.03 in VASP.", "The hull is built from a list of measured and predicted phases of these elements, in the same method. Most of those were relaxed by a learned potential and then loosely by DFT, which in a few left the potential's cell as it was.", "In our tests the cohesive energies of Th to Cm missed by up to 1 eV per atom.", "The formation energy is relative to bcc Rb, fcc Th, solid I₂ and Cl₂ molecules.", "Our list of phases has no other structure of this formula, so none was compared.", "Thorium has no stable isotope, so this crystal is radioactive.", "The gap of a halide in r²SCAN+rVV10 is typically 25 to 35% too narrow, by our tests.", "With spin–orbit coupling a gap in r²SCAN+rVV10 is usually too narrow, so it needn't be nearer the real one than the gap without."], "values": {"formation_energy_eV_per_atom": -1.877, "energy_above_hull_meV_per_atom": 24, "cohesive_energy_eV_per_atom": 3.7, "band_gap_eV": 3.59, "gap_is_direct": false, "least_direct_gap_eV": 3.64, "density_g_per_cm3": 4.5, "volume_Å3_per_atom": 40.24, "magnetic_order": "none", "formation_energy_with_spin_orbit_eV_per_atom": -1.868, "band_gap_with_spin_orbit_eV": 3.48, "least_direct_gap_with_spin_orbit_eV": 3.53, "dimensions_of_bonding": 3, "is_polar": false, "nearest_neighbours_Å": {"Th–Cl": 2.63, "Th–I": 3.09, "Rb–Cl": 3.35}, "neighbours": {"Rb": "1 Cl at 3.35 Å and 8 I at 3.85 to 4.01 Å", "Th": "2 Cl at 2.63 Å (180° apart) and 4 I at 3.09 Å [ThCl₂I₄ octahedron]", "I": "1 Th at 3.09 Å and 4 Rb at 3.85 to 4.01 Å", "Cl": "1 Th at 2.63 Å and 1 Rb at 3.35 Å"}, "lowest_mixture_of_other_formulas": [{"formula": "Rb2ThI6", "space_group": "P2_1/c", "share_of_atoms": 0.667, "formation_energy_eV_per_atom": -1.584, "structure_is_from": "Alexandria"}, {"formula": "Rb2ThCl6", "space_group": "C2/c", "share_of_atoms": 0.333, "formation_energy_eV_per_atom": -2.536, "structure_is_by_analogy": true}], "energy_above_that_mixture_meV_per_atom": 24}, "structure": {"cell": {"a": 13.223, "b": 8.474, "c": 6.537, "beta": 98.54}, "sites": [["Rb", "4i", 0.3425, 0, 0.7091], ["Th", "2a", 0, 0, 0], ["I", "8j", 0.1077, 0.2618, 0.7848], ["Cl", "4i", 0.1537, 0, 0.3069]], "relaxed_in": "r²SCAN+rVV10", "before_relaxation": {"source": "a calculated one from the Alexandria database", "space_group": "C2/m", "cell": {"a": 13.741, "b": 8.657, "c": 6.905, "beta": 101.01}, "sites": [["Rb", "4i", 0.3338, 0, 0.7187], ["Th", "2a", 0, 0, 0], ["I", "8j", 0.1005, 0.2575, 0.7958], ["Cl", "4i", 0.1538, 0, 0.298]]}}, "notes_on_the_results": {"notes": ["No moments survive from a start with parallel spins.", "The band gap is indirect, from the zone-boundary point k = (0, 0, 0.5) to Γ. The least direct gap lies at Γ. Here k is in the reciprocal axes of the conventional cell."], "on_the_method": {"known_error": "On compounds with a large volume per atom in our tests, it missed measured formation enthalpies by 0.06 eV per atom and volumes by 1.7% on average. Its competing phases and elements may have used any of our builds. Put on one zero, their energies agreed within 0.13 meV per atom in nine of ten, but about one magnetic run in fifty ended in another state."}}, "run_times": {"relaxation_and_ground_state": ["The learned potential PET-MAD, first guess at the structure, which DFT may not use (9 atoms): 10 s on 4 vCPUs (Intel Xeon).", "Our DFT code, r²SCAN+rVV10 single point, 2 runs (9 atoms): 7 s (24 k-points) and 17 s (30 k-points, spin-polarised) on 4 vCPUs (Intel Xeon).", "Our DFT code, r²SCAN+rVV10 relaxation, 2 runs (9 atoms): 12 s (30 k-points, 6 steps) and 16 s (120 k-points, 2 steps) on 16 vCPUs (Intel Xeon).", "Our DFT code, r²SCAN+rVV10 single point with band energies (9 atoms, 30 k-points, bands at 75 k-points): 10 s on 16 vCPUs (Intel Xeon).", "Our DFT code, r²SCAN+rVV10 single point with band energies, 3 runs (9 atoms, 30 k-points): from 12 s (bands at 15 k-points) to 25 s (bands at 30 k-points) on 4 vCPUs (Intel Xeon), summing to 60 s.", "Our DFT code, r²SCAN+rVV10+SOC single point with band energies, 2 runs (9 atoms, 24 k-points): 11 s (bands at 11 k-points) and 11 s (with a search for the band edges over many further k-points) on 16 vCPUs (Intel Xeon).", "Together these used 22 vCPU-minutes."]}}